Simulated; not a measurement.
{"formula": "VAsO2Br", "space_group": "P2_1/m", "property": "effective masses", "method": {"name": "r²SCAN+U without spin–orbit coupling or phonons, as the bare bands' conductivity masses, averaged over each edge's carriers at 300 K", "program": "The DFT code and BoltzTraP2 26.3.1"}, "notes": ["A carrier's mass is the harmonic mean over directions.", "The distance to the next band is the least at one k-point, among the states within 0.1 eV of the edge.", "The moments are held in their order, which a real crystal may have lost at 300 K. Another order, even of nearly the same energy, can halve or double a heavy mass.", "These masses can depend strongly on the U, and with the same U two codes differed by a quarter in one of our tests. Real carriers in such a crystal may hop as small polarons, which are left out.", "The remaining notes are on the crystal's structure and ground state.", "In our tests on oxides, the gap in r²SCAN with a U missed measured ones by 0.5 eV on average, and was about as often too wide as too narrow.", "r²SCAN+U can choose the wrong magnetic order, or give one to a crystal that really has none."], "caution": "Some of these results are doubtful; see the notes after them.", "values": {"electron_mass_mₑ": 1.6, "electron_masses_by_direction_mₑ": {"at 4° from the normal to the ab plane": 1.2, "along b": 1.5, "at 4° from a": 2.2}, "electron_density_of_states_mass_mₑ": 1.6, "effective_density_of_conduction_states_at_300_K_per_cm3": 5.2e+19, "distance_to_the_next_conduction_band_of_its_spin_eV": 0.11, "hole_mass_mₑ": 4.9, "hole_masses_by_direction_mₑ": {"along b": 2.9, "along [101]": 4.4, "at 10° from [10−1]": 24}, "hole_density_of_states_mass_mₑ": 3.9, "effective_density_of_valence_states_at_300_K_per_cm3": 1.9e+20, "distance_to_the_next_valence_band_of_its_spin_eV": 0.12}, "structure": {"cell": {"a": 6.218, "b": 3.791, "c": 7.213, "beta": 104.9}, "sites": [["V", "2e", 0.1977, 0.25, 0.4738], ["As", "2e", 0.138, 0.25, 0.9045], ["O", "2e", 0.9538, 0.25, 0.0721], ["O", "2e", 0.9689, 0.25, 0.6555], ["Br", "2e", 0.5446, 0.25, 0.3085]], "relaxed_in": "r²SCAN+U (U = 1 eV on V)", "starting_structure": "a calculated one from the Open Quantum Materials Database"}, "ground_state": {"method": "r²SCAN+U", "program": "dft", "energy_above_hull_meV_per_atom": 241, "magnetic_order": "antiferromagnetic"}, "notes_on_the_results": {"notes": ["The magnetic cell is twice as large as the crystal's primitive cell. That folds the bands, so the next band can be the same one, brought from another wavevector."], "on_the_method": {"known_error": "We have no test on magnets or on bands as narrow as its holes', whose masses depend strongly on the functional and the U, and whose real carriers often hop as small polarons."}}, "run_times": {"this_property": ["r²SCAN+U single point with band energies, 5 runs (20 atoms, 120 k-points, spin-polarised): from 32 s (bands at 50 k-points) to 1.8 min (bands at 320 k-points) on 16 vCPUs, summing to 5.0 min.", "BoltzTraP2, band interpolation and Boltzmann transport (20 atoms, 20 bands, 544 irreducible k-points): 8 s on 4 vCPUs (Intel Xeon).", "Together these used 80 vCPU-minutes."]}}